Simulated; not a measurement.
{"formula": "Mg4P6N12Te", "space_group": "I-43m", "property": "piezoelectric response", "method": {"name": "r²SCAN, from the Berry phases and stresses of strained cells, the Born charges and the vibrations at Γ, at 0 K", "program": "dft", "known_error": "In our tests of r²SCAN on three crystals like wurtzite, d₃₃ was 2 to 20% from the measured one, and a soft crystal's coefficients, or those whose electrons' and atoms' parts largely cancel, can be much further off."}, "notes": ["The coefficients are the independent ones of one domain, in Voigt's notation, with x along a and y in the plane of a and b. e is for a held strain, and d for a free crystal. Both change sign in the inverted crystal.", "The values leave out spin–orbit coupling.", "The remaining notes are on the crystal's structure and ground state.", "The gap in r²SCAN is typically 20 to 30% too narrow, by our tests.", "With spin–orbit coupling a gap in r²SCAN is usually too narrow, so it needn't be nearer the real one than the gap without."], "values": {"largest_longitudinal_e_C_per_m2": 0.4, "largest_longitudinal_d_pC_per_N": 2.2, "largest_shear_d_pC_per_N": 3.8, "size_of_hydrostatic_d_pC_per_N": 0.0, "largest_longitudinal_g_mV_m_per_N": 31.3, "largest_thickness_coupling_k2_percent": 0.9, "largest_shear_thickness_coupling_k2_percent": 1.9, "largest_clamped_film_e31f_C_per_m2": 0.35, "largest_harvesting_figure_GPa": 1.8, "e_C_per_m2": {"e14": 0.35}, "d_pC_per_N": {"d14": 3.8}, "elastic_constants_GPa": {"C11": 226, "C12": 117, "C44": 92.3}}, "structure": {"cell": {"a": 8.411}, "sites": [["Mg", "8c", 0.1874, 0.1874, 0.1874], ["P", "12d", 0.25, 0.5, 0], ["N", "24g", 0.1451, 0.1451, 0.4256], ["Te", "2a", 0, 0, 0]], "relaxed_in": "r²SCAN", "starting_structure": "a guess, made by putting other elements into another crystal's structure, and relaxing or resizing it with learned potentials"}, "ground_state": {"method": "r²SCAN", "program": "dft", "energy_above_hull_meV_per_atom": 0, "magnetic_order": "none"}, "notes_on_the_results": {"notes": ["The longitudinal e is largest in size along [111], at +0.40 C/m². Of that, −0.25 comes from the electrons with the atoms held, and +0.65 from the atoms' shifts, to which the vibration at 1036 cm⁻¹ (84% N and 16% P, by kinetic energy) gives +0.53.", "A plate's most nearly longitudinal thickness vibration has a coupling k² of up to 0.9%, with the plate's normal along [111]. Along it, the static permittivity with the cell held is 7.8, and the stiffness against stretching is 277 GPa. A shear thickness vibration's k² is up to 1.9%, with the normal along [110]. Its motion is along (x, y, z) = (0.00, 0.00, 1.00), with an e of 0.35 C/m² in size and a stiffness at zero field of 92.3 GPa. The static permittivity along that normal is 7.8.", "In a film that its substrate holds in the plane, the transverse coefficient e₃₁,f, which is the charge on its faces for a stretch in the plane, is up to 0.35 C/m² in size, with the film's normal along [001]. With that normal, e₃₁,f is −0.35 C/m² for a stretch along (x, y, z) = (0.71, −0.71, 0.00), against +0.35 for one across that. Of the −0.35, +0.22 comes from the electrons with the atoms held, and −0.57 from the atoms' shifts, to which the vibration at 1036 cm⁻¹ (84% N and 16% P, by kinetic energy) gives −0.46. The harvesting figure e₃₁,f²/ε is up to 1.8 GPa, with the normal along [001], where the film's relative permittivity is 7.8.", "In size, the largest longitudinal d is 2.2 pC/N, along [111]. The largest voltage coefficient g of a plate with electrodes on its faces, which is d over the free crystal's permittivity, both along its normal, is 31.3 mV m/N, along [111]. The largest shear coefficient of any cut is 3.8 pC/N in size, with the field along [001], and the shear in the plane normal to the field. The crystal isn't polar, so an equal pressure on all sides gives no polarisation."]}, "run_times": {"this_property": ["r²SCAN DFPT Γ-point phonons, permittivity and Born charges with their ground state (23 atoms, 32 k-points, further k-points of its own for the field's response): 31 s on 16 vCPUs (AMD EPYC).", "r²SCAN single point with Berry-phase polarisation, 3 runs (23 atoms, 4×4×4 k-mesh): 12 to 20 s each on 4 vCPUs (AMD EPYC), summing to 50 s.", "Together these used 12 vCPU-minutes."]}}